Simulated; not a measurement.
{"reaction": "BEt3 + H2S → BEt2(SH) + C2H6", "what": "Exchange of Et in triethylborane with H2S, in the gas", "ligands": {"Et": "ethyl", "SH": "sulfanyl"}, "about": "Each species is calculated as one uncharged molecule in vacuum, in its lowest form found, whatever its form in a real solid, liquid or vapour. Molecules are chosen to fill series, and some have never been made.", "series": ["Exchange of Et in MEt3 with H2S, in the gas", "Exchange of X in BX3 with H2S, in the gas", "Exchange of Et in BEt3 with a co-reactant, in the gas"], "method": {"program": "The DFT code, in Gaussian basis sets, with all electrons and scalar relativity (X2C).", "structures": "Shapes, conformers and spins were searched with the learned potential OrbMol-v2. The lowest few of each spin were then relaxed in PBE0-D3(BJ), which also gave the harmonic vibrations. That used x2c-TZVPPall on C and H, and the energies' basis on other atoms.", "energies": "Single points on those structures, each with a search for lower electronic states, in x2c-TZVPPall (quadruple zeta from K on) with added diffuse functions, and with no counterpoise correction. Open shells are unrestricted, and so is a singlet where that lowers it. Each species has the spin that is lowest in ωB97M-V, which is the main method. ωB97M(2) is a double hybrid.", "CCSD(T)": "On restricted Hartree–Fock orbitals, in x2c-TZVPPall, plus MP2's change on going to x2c-QZVPPall with added diffuse functions. Hf to Hg instead have cc-pwCVTZ-PP and cc-pwCVQZ-PP, with core potentials. The valence is correlated, with any shells just under it, and the rest is frozen. It isn't extrapolated to a complete basis.", "thermal_terms": "An ideal gas at 1 bar, of rigid rotors with PBE0-D3(BJ)'s unscaled harmonic vibrations. The entropy of modes under about 100 cm⁻¹ is damped by Grimme's formula. Only one conformer counts, so entropies and free energies of floppy molecules are rough. All the methods share these terms, and the spin–orbit shift.", "charges_and_bond_orders": "Intrinsic charges and spin populations come from the DFT code's own form of intrinsic atomic orbitals, and bond orders are Wiberg–Mayer indices in similar orbitals.", "spin_orbit_coupling": "Only degenerate radicals' first-order lowering is counted, from their PBE0 orbitals, or for a free atom from the DFT code's built-in PBE atom."}, "check_against_measurements": "This reaction counts as unchecked, as the check had too few cases like it. On 30 measured exchange enthalpies (nearly all the mean, per ligand, of replacing all of a centre's halides, methyls or hydrides with HF or water), ωB97M-V is off by a mean of 5 kJ/mol (11%), and passes the marks that were set beforehand.", "check_of_the_search": "Of 139 random reactions that were searched again, with 2.5 times the effort and other random starts, 0 of 263 species and 2 of 32 saddles came out over 4 kJ/mol lower. The largest fall in a barrier was 41 kJ/mol (13%). The reaction enthalpies moved by a mean of 0.1 kJ/mol (0.04%). That leaves out 1 whose repeat hadn't ended.", "products_less_reactants": {"enthalpy_at_298_K_kJ_per_mol": {"ωB97M-V": -80.3, "PBE0-D3(BJ)": -86.8, "r²SCAN-D4": -88.1, "ωB97M(2)": -85.2, "CCSD(T)": -85.1}, "agreement": "The 5 values agree on its sign. They span 8 kJ/mol, or 10% of ωB97M-V's.", "its_parts_kJ_per_mol": {"ωB97M-V electronic energy": -91.1, "spin–orbit shift": 0.0, "PBE0-D3(BJ) zero-point energy": 13.8, "heating to 298 K": -3.0}, "PBE0-D3(BJ)_entropy_at_298_K_J_per_mol_K": 1, "ωB97M-V_Gibbs_energy_at_1_bar_kJ_per_mol": {"298 K": -81, "500 K": -81, "700 K": -82}, "D3(BJ)_dispersion's_part_of_PBE0's_value_kJ_per_mol": 1.6}, "barrier": {"path": "One step, in the reactant's spin, in which one molecule of the co-reactant binds to the centre, and passes a hydrogen to the leaving ligand's donor atom. No other mechanism was searched, and one may be faster. Any complex of the two reactants isn't calculated here. Where a Lewis acid meets a base such as NH3 or H2O, the barrier from their complex can be higher by 100 kJ/mol or more.", "search": "It's the lowest found in 32 tries with the learned potential OrbMol-v2, refined in PBE0-D3(BJ). Only the potential's own saddle, which lies close by, was followed downhill to both sides.", "check_against_measurements": "This kind of step is unchecked, as the check had no such case. A check on 9 measured activation energies (of β-hydride elimination from alkyls of B, Al and Ga, and of the decay of SiH4, Si2H6 and GeH4) missed its marks, as only 5 gave a saddle in PBE0. With ωB97M-V added for such saddles, 9 of the same cases give one, and ωB97M-V is off by a mean of 10 kJ/mol (6.3%), and most on Si2H6, whose saddle lies under its products. Its changes between like molecules are 83% off, and too few are clear for a verdict.", "from_the_separate_reactants_to_the_saddle_without_tunnelling": {"enthalpy_at_298_K_kJ_per_mol": {"ωB97M-V": 85.8, "PBE0-D3(BJ)": 61.5, "r²SCAN-D4": 62.9, "ωB97M(2)": 83.7, "CCSD(T)": 81.1}, "agreement": "The 5 values agree on its sign. They span 24 kJ/mol, or 28% of ωB97M-V's.", "its_parts_kJ_per_mol": {"ωB97M-V electronic energy": 82.6, "spin–orbit shift": 0.0, "PBE0-D3(BJ) zero-point energy": 9.3, "heating to 298 K": -6.1}, "PBE0-D3(BJ)_entropy_at_298_K_J_per_mol_K": -162, "ωB97M-V_Gibbs_energy_at_1_bar_kJ_per_mol": {"298 K": 134, "500 K": 166, "700 K": 197}, "D3(BJ)_dispersion's_part_of_PBE0's_value_kJ_per_mol": -18.4}, "saddle_in_PBE0-D3(BJ)": {"imaginary_wavenumber_cm⁻¹": 888, "breaking": [{"bond": "S–H", "length_Å": 1.592, "order": 0.42}, {"bond": "B–C", "length_Å": 1.751, "order": 0.67}], "forming": [{"bond": "C–H", "length_Å": 1.467, "order": 0.22}, {"bond": "B–S", "length_Å": 2.116, "order": 0.62}], "moving_hydrogen's_intrinsic_charge_e": 0.27, "centre's_intrinsic_charge_e": 0.11, "atoms_Å": "B 0.000 0.000 0.000; C -0.974 -1.667 1.781; C -1.272 -0.552 0.787; H -1.875 -2.004 2.298; H -0.539 -2.536 1.282; H -0.259 -1.341 2.540; H -1.984 -0.920 0.037; H -1.800 0.264 1.296; C 0.467 1.910 -2.038; C -0.535 1.241 -1.114; H -0.036 2.499 -2.807; H 1.094 1.172 -2.540; H 1.129 2.588 -1.492; H -1.150 0.525 -1.668; H -1.248 1.965 -0.703; C 0.404 -1.830 -1.804; C 1.034 -0.988 -0.697; H 0.041 -1.210 -2.629; H 1.115 -2.543 -2.227; H -0.449 -2.402 -1.431; H 1.899 -0.450 -1.098; H 1.437 -1.650 0.076; S 1.055 1.107 1.463; H 0.215 1.383 0.139; H 2.206 1.214 0.783"}}, "rates": {"method": "Transition-state theory for this one path, with no tunnelling or recrossing, for a free precursor molecule in 100 Pa of the co-reactant. It's capped where the step or its reverse would outrun the collisions of hard spheres 5 Å across. Where the two bind by over about 90 kJ/mol, most of the precursor can be held as their complex, and reacts more slowly than this. It's the forward rate alone, in the high-pressure limit, so a small molecule at a reactor's pressure can be far slower, and a surface far faster. The rates aren't checked against measurements, and an error of 10 kJ/mol changes one 8-fold at 300 °C. The methods share their entropies, whose error can be tenfold too, and isn't in the spread.", "200 °C": {"log10_of_the_rate_per_s": {"ωB97M-V": -7.8, "PBE0-D3(BJ)": -5.2, "r²SCAN-D4": -5.3, "ωB97M(2)": -7.6, "CCSD(T)": -7.3}, "spread_across_methods_in_powers_of_ten": 2.7, "in_ωB97M-V": {"set_by": "the saddle", "ΔH_kJ_per_mol": 86, "log10_of_the_prefactor_of_exp(−ΔH/RT)_per_s": 1.6}}, "300 °C": {"log10_of_the_rate_per_s": {"ωB97M-V": -6.1, "PBE0-D3(BJ)": -3.9, "r²SCAN-D4": -4.0, "ωB97M(2)": -5.9, "CCSD(T)": -5.6}, "spread_across_methods_in_powers_of_ten": 2.2, "in_ωB97M-V": {"set_by": "the saddle", "ΔH_kJ_per_mol": 86, "log10_of_the_prefactor_of_exp(−ΔH/RT)_per_s": 1.8}}, "400 °C": {"log10_of_the_rate_per_s": {"ωB97M-V": -4.8, "PBE0-D3(BJ)": -2.9, "r²SCAN-D4": -3.0, "ωB97M(2)": -4.6, "CCSD(T)": -4.4}, "spread_across_methods_in_powers_of_ten": 1.9, "in_ωB97M-V": {"set_by": "the saddle", "ΔH_kJ_per_mol": 87, "log10_of_the_prefactor_of_exp(−ΔH/RT)_per_s": 1.9}}}, "species": [{"species": "BEt3", "name": "triethylborane", "formula": "C6H15B", "spin": "singlet", "starts_relaxed": {"by the learned potential": 40, "by DFT, until clearly higher": 3}, "in_PBE0-D3(BJ)": {"bonds_to_the_centre": [{"ligand": "Et", "count": 3, "distances_Å": {"B–C": 1.572}, "bond_order": 1.02, "relaxed_force_constant_N_per_m": 358, "ligand's_intrinsic_charge_e": -0.12}], "angles_degrees": {"C–B–C": [120]}, "centre's_charge_e": {"intrinsic": 0.37, "Bader": 1.99}, "dipole_moment_D": 0.01, "highest_filled_level_eV": -7.89, "orbital_gap_eV": 7.68, "zero_point_energy_kJ_per_mol": 523.2, "entropy_at_298_K_J_per_mol_K": 398, "strongest_harmonic_infrared_bands_[cm⁻¹,km/mol]": [[1139, 62], [1346, 121], [3001, 75], [3042, 108], [3110, 198]], "atoms_Å": "B 0.000 0.000 0.000; C -2.039 0.482 1.646; C -0.763 -0.289 1.343; H -2.473 0.195 2.606; H -1.859 1.559 1.680; H -2.801 0.311 0.881; H -0.036 -0.152 2.157; H -0.956 -1.371 1.375; C 0.202 1.335 -2.297; C -0.553 1.077 -1.002; H -0.277 2.106 -2.904; H 0.266 0.432 -2.910; H 1.227 1.662 -2.106; H -1.597 0.807 -1.218; H -0.661 2.013 -0.434; C 1.824 -1.834 0.641; C 1.320 -0.783 -0.338; H 1.092 -2.632 0.783; H 2.750 -2.300 0.299; H 2.021 -1.403 1.625; H 1.189 -1.225 -1.336; H 2.098 -0.024 -0.512"}}, {"species": "H2S", "name": "hydrogen sulfide", "formula": "H2S", "smiles": "S", "spin": "singlet"}, {"species": "BEt2(SH)", "name": "diethyl(sulfanyl)borane", "formula": "C4H11BS", "spin": "singlet", "starts_relaxed": {"by the learned potential": 40, "by DFT, until clearly higher": 3}, "in_PBE0-D3(BJ)": {"bonds_to_the_centre": [{"ligand": "Et", "count": 2, "distances_Å": {"B–C": 1.573}, "bond_order": 1.02, "relaxed_force_constant_N_per_m": 359, "ligand's_intrinsic_charge_e": -0.11}, {"ligand": "SH", "count": 1, "distances_Å": {"B–S": 1.796}, "bond_order": 1.36, "relaxed_force_constant_N_per_m": 311, "ligand's_intrinsic_charge_e": 0.05}], "angles_degrees": {"C–B–C": [120], "C–B–S": [117, 123]}, "centre's_charge_e": {"intrinsic": 0.17, "Bader": 1.9}, "dipole_moment_D": 1.25, "highest_filled_level_eV": -7.84, "orbital_gap_eV": 7.46, "zero_point_energy_kJ_per_mol": 380.7, "entropy_at_298_K_J_per_mol_K": 377, "strongest_harmonic_infrared_bands_[cm⁻¹,km/mol]": [[934, 59], [1120, 43], [1134, 75], [3011, 42], [3113, 114]], "atoms_Å": "B 0.000 0.000 0.000; C 1.120 0.710 2.325; C 1.064 -0.234 1.135; H 0.175 0.719 2.874; H 1.332 1.736 2.014; H 1.901 0.421 3.031; H 0.930 -1.267 1.482; H 2.041 -0.255 0.632; C -1.066 -0.723 -2.330; C -0.111 -1.029 -1.184; H -0.797 0.209 -2.832; H -1.063 -1.514 -3.081; H -2.092 -0.613 -1.973; H -0.375 -1.993 -0.726; H 0.903 -1.194 -1.570; S -1.126 1.399 -0.025; H -0.743 1.986 1.121"}}, {"species": "C2H6", "name": "ethane", "formula": "C2H6", "smiles": "CC", "spin": "singlet"}], "run_times": ["search over shapes, conformers and spins, with the learned potential OrbMol-v2, 4 runs (3 to 22 atoms): 12 to 121 s each on 4 vCPUs (AMD EPYC, Intel Xeon).", "PBE0-D3(BJ) relaxations and vibrations, in the DFT code, 2 runs (17 to 22 atoms): 53 to 103 s each on 8 vCPUs (AMD EPYC).", "single points in four functionals, with PBE0's charges and bond orders, in the DFT code, 3 runs (17 to 25 atoms): 60 to 141 s each on 8 vCPUs (AMD EPYC).", "PBE0-D3(BJ) relaxations and vibrations, in the DFT code, 2 runs (3 to 8 atoms): 8 to 12 s each on 4 vCPUs (AMD EPYC).", "single points in four functionals, with PBE0's charges and bond orders, in the DFT code, 2 runs (3 to 8 atoms): 10 to 19 s each on 4 vCPUs (AMD EPYC).", "CCSD(T) in a triple-zeta basis, and MP2 in a quadruple-zeta one, in the DFT code, 2 runs (17 to 22 atoms): 100 to 252 s each on 16 vCPUs (AMD EPYC).", "CCSD(T) in a triple-zeta basis, and MP2 in a quadruple-zeta one, in the DFT code, 2 runs (3 to 8 atoms): 7 to 8 s each on 4 vCPUs (AMD EPYC).", "search for the saddle point, with the learned potential OrbMol-v2 (25 atoms): 385 s on 4 vCPUs (AMD EPYC).", "PBE0-D3(BJ) saddle search and vibrations, in the DFT code (25 atoms): 130 s on 8 vCPUs (AMD EPYC).", "CCSD(T) in a triple-zeta basis, and MP2 in a quadruple-zeta one, in the DFT code (25 atoms): 419 s on 32 vCPUs (AMD EPYC)."]}